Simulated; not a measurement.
{"formula": "Eu", "space_group": "Cmme", "property": "optical response and colour of a metal", "method": {"name": "r²SCAN", "program": "dft", "known_error": "In our tests on 21 metals, its reflectance near 633 nm missed the measured one by 4 percentage points in the median, but by 19 to 28 in copper, TiN and AuAl₂, and in an earlier test by 38 in VN."}, "notes": ["The spectrum is that of independent particles, without local fields or spin–orbit coupling. The free electrons' damping isn't calculated, but taken as 0.1 eV. The transitions between bands are smeared by 0.1 eV, and their lifetimes, which would smooth peaks and dips, are left out.", "A reflectance is a flat surface's at normal incidence, and the colour is that of its mirror reflection in daylight. They and ε are means over polarisations. The film is free-standing and has that mean ε, and the sunlight is AM1.5G. The sphere is far smaller than the wavelength, and a value for a range is a mean over photon energy.", "These are the figures of the magnetic order that is given, and can change much with that order. The plasma energy and colour can be far off if the moments are false. r²SCAN misplaces the f levels of Eu, so the transitions from or to them are unreliable.", "The lowest plasmon is taken as the first energy at which ε₁ rises through zero with an ε₂ under 2, or under 5 if that zero is sharp. The strongest peak of energy loss can lie far higher. Over 8 eV ε₁ often grazes zero, so the plasmon can be many eV wide, and another zero could have counted. Its energy hasn't been tested against measurement.", "The remaining notes are on the crystal's structure and ground state.", "r²SCAN puts Eu's filled 4f levels too high, which narrows the gap of a compound of divalent Eu or closes it, and its volume can be 5% too small.", "r²SCAN can choose the wrong magnetic order in a metal."], "caution": "The crystal's structure or ground state is in some doubt; see the notes after the results.", "structure": {"cell": {"a": 4.588, "b": 6.152, "c": 6.132}, "sites": [["Eu", "4g", 0, 0.25, 0.2346]], "relaxed_in": "r²SCAN", "starting_structure": "a measured one from the Crystallography Open Database"}, "values": {"unscreened_plasma_energy_of_free_electrons_eV": 1.61, "least_unscreened_plasma_energy_over_polarisations_eV": 0.95, "polarisation_of_plasmon_and_onset": "along b", "lowest_plasmon_eV": 8.85, "interband_onset_eV": null, "reflectance_percent": {"450 nm": 51, "550 nm": 59, "633 nm": 58, "650 nm": 58}, "permittivity_at_633_nm": {"ε1": -5.6, "ε2": 15}, "interband_ε2": {"0.5 eV": 28, "0.75 eV": 31, "1 eV": 30, "1.25 eV": 22, "1.5 eV": 19, "2 eV": 14, "3 eV": 4.5, "5 eV": 2.4}, "plasmonic_quality_−ε1/ε2_at_633_nm": 0.39, "colour_CIELAB": {"L*": 81, "a*": -3, "b*": 7, "C*": 7}, "sunlight_absorbed_by_an_opaque_piece_percent": 45, "daylight_through_a_10_nm_film_percent": 38, "width_of_hyperbolic_range_eV": 0.0, "absorption_of_a_small_sphere_in_water_um2_per_um3": {"400 to 700 nm": 36, "700 to 1350 nm": 6.7}, "mean_interband_ε2_from_800_to_2500_nm": 27}, "ground_state": {"method": "r²SCAN", "program": "dft", "energy_above_hull_meV_per_atom": 0, "magnetic_order": "antiferromagnetic"}, "notes_on_the_results": {"notes": ["The free electrons' plasma energy is 1.61 eV (1.8 along a, 1.9 along b and 1.0 along c). The plasmon is given for light polarised along b, where the crystal conducts best. That polarisation's ε₁ first rises through zero at 0.30 eV, but with an ε₂ of 44 that is too damped to count as a plasmon. The lowest zero that is sharp, or has little loss, is the plasmon at 8.85 eV. By axis, the lowest plasmons are: 7.41 eV (a zero at 0.30 eV is too damped) along a, none under 8 eV (a zero at 0.30 eV is too damped) along b and 7.31 eV (a zero at 5.49 eV is too damped) along c.", "Up to 8 eV, the mean ε₂ of the transitions between bands has a local peak of 31 at 0.7 eV. For light polarised along b, the ε₂ of the transitions between bands is already over 1 at 0.3 eV, the lowest energy that is looked at, so no onset is given. A clear window, in which it stays under 1 just above the plasmon, is looked for only where the plasmon lies under 5 eV.", "Between 0.5 and 5 eV, a small sphere of it in water absorbs with its most prominent peak at 4.92 eV, where its cross-section for each volume is 98 μm² per μm³ and ε is −1.8 + 2.9i for the polarisation that absorbs most. The sphere's plasmon needs ε₁ near −3.5 and a small ε₂.", "From 5.15 eV to 6.01 eV, ε₁ is negative for one polarisation and positive for another, and that is the widest of several such stretches. But to count as hyperbolic it has to be larger in size than ε₂ in both, and no such range is 0.05 eV wide. Within that stretch it comes nearest at 5.66 eV, where ε is −0.59 + 2.3i along a, 0.67 + 2.6i along b and 0.18 + 2.3i along c.", "The remaining notes are on the crystal's structure and ground state.", "Its volume ends 8% smaller than in the measured structure from which it began, which is beyond the usual error.", "The crystal's relaxation began in space group Im-3m with 1 atom in the primitive cell, and didn't keep that symmetry.", "A non-collinear magnetic order, of which none was calculated, is likely to be lower."]}, "run_times": {"this_property": ["r²SCAN single point with independent-particle optics (4 atoms, 1,440 k-points, 94 empty bands, spin-polarised): 19 min on 16 vCPUs (AMD EPYC)."]}}